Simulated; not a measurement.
{"formula": "Ir2AgGa2", "space_group": "P4/mbm", "property": "Mössbauer parameters", "of": {"nucleus": "193Ir"}, "method": {"name": "r²SCAN", "program": "dft", "known_error": "These runs use's own PAW data, which differ from the ground state's."}, "notes": ["Spin–orbit coupling is left out, which can move the gradients at and beside Ir. In our tests it moved some heavy elements' by next to nothing, and Bi's in Bi₂Se₃ by over half."], "values": {"sites": {"Ir": {"isomer_shift_mm_per_s": -0.65, "quadrupole_splitting_mm_per_s": -2.99, "Vzz_1e21_V_per_m2": -17.9, "asymmetry": 0.72, "Vzz_axis": "along c"}}}, "structure": {"cell": {"a": 7.252, "c": 2.899}, "sites": [["Ir", "4g", 0.1431, 0.6431, 0], ["Ag", "2a", 0, 0, 0], ["Ga", "4h", 0.3458, 0.8458, 0.5]], "relaxed_in": "r²SCAN", "starting_structure": "a calculated one from the Alexandria database"}, "ground_state": {"method": "r²SCAN", "program": "dft", "energy_above_hull_meV_per_atom": 82, "magnetic_order": "none"}, "notes_on_the_results": {"notes": ["The parameters are for atoms at rest. Velocities are for the γ ray of 73 keV. The splitting has the sign of eQVzz, for the ground level's tabulated quadrupole moment Q of +751 mb (Stone, IAEA, INDC(NDS)-0833, 2021).", "By Löwdin's projections in the DFT code, Ir's d orbitals hold 8.18 electrons, and dxy + dx²−y² − (dxz + dyz)/2 − dz² is +0.16, with z along the axis of Vzz. These counts move charge from anions to cations, so they compare only between sites with like neighbours, and to about 0.03 electron. A positive imbalance makes Vzz more positive, but uneven p orbitals, which aren't counted, often outweigh it.", "The isomer shift is against Ir metal, from the density at the nucleus by a straight line that is fitted to the measured shifts of 7 sites. So few sites make the known error itself unsure, and five of them are complex ions, which we calculated in salts of our own choice."]}, "run_times": {"this_property": ["r²SCAN single point with electric field gradients (10 atoms, 2,592 k-points): 67 s on 4 vCPUs (Intel Xeon).", "r²SCAN single point with electric field gradients on a coarser k-mesh as a check (10 atoms, 1,274 k-points): 31 s on 4 vCPUs (Intel Xeon).", "r²SCAN single point (10 atoms, 550 k-points): 46 s on 4 vCPUs (Intel Xeon).", "Together these used 9.6 vCPU-minutes."]}}